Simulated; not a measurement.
{"material": "amorphous SiO₂/largely crystalline HfO₂ with an oxide layer of 75% Lu and 25% Ba", "family": "dipole layers between amorphous silica and largely crystalline hafnia", "design": {"dopant": "Lu", "codopant": "Ba", "share": 25}, "added_cations_1e14_per_cm2": {"Ba": 1.81, "Lu": 5.44}, "method": "Learned potentials made this structure. NEP89 quenched the two films, and PET-MAD relaxed them, and then, with every mass set to 25 u, melted the middle of the stack at 5000 K, held it at 3200 K for 4.5 ps, cooled it to 1400 K in 9 ps and then to 100 K, and relaxed it. r²SCAN at 500 eV (PAW, Γ point, dipole correction) then relaxed it for up to 12 steps, towards 0.12 eV/Å. Atoms tagged 0 stayed where the potentials put them, and those tagged 2 moved as one body. The undoped stacks' and crystalline oxides' values were calculated beforehand in the DFT code, with the same PAW files. A threshold shift is the vacuum step of a blank, which is the same stack with a layer of HfO₂, less this stack's.", "check_against_measurements": "This method missed its check: for six elements, differences between mean shifts were 0.32 V off, where 0.25 was allowed and predicting no change gives 0.44. That supports a large change's direction, and not its size. The other quantities are unchecked. No measured shift was compared for Ba. No measured shift was compared for Lu.", "limits": "There is no silicon channel, gate metal or fixed charge, and the layer was put at the interface by hand. The potentials have no explicit long-range electrostatics. PET-MAD's energies favour large dipoles more than r²SCAN's do, so it probably exaggerates differences between layers. The slab's free faces can set its gap. The melt's height is fixed by an assumed volume for each oxide, which the added thickness mostly repeats.", "note": "This is one small glass. Its step scatters from glass to glass by 0.6 to 1.2 V, depending on the layer, so only the mean of many is a prediction. A state's shares are as the DFT code divides it among the atoms, and another division would give other shares.", "zero_of_the_shifts": "The blank only adds HfO₂ to HfO₂, which should shift nothing, yet its vacuum step lies 0.26 ± 0.05 V from that of the stack with no layer, for an unknown cause. So the zero of these shifts is unsure by about that much, and those from the blank were mostly more negative than the measured ones.", "threshold_shift_of_all_cells_V": {"mean": -0.548, "standard_error": 0.073, "cells": 128, "mean_from_the_stack_with_no_layer": -0.284}, "r2SCAN": {"vacuum_step_hafnia_less_silica_eV": -1.619, "slab_gap_eV": 4.076, "highest_filled_state_shares": {"O": 0.94, "Si": 0.0, "Hf": 0.05, "Lu": 0.01, "Ba": 0.0}, "lowest_empty_state_shares": {"O": 0.4, "Si": 0.0, "Hf": 0.6, "Lu": 0.0, "Ba": 0.0}, "threshold_shift_V": 0.621, "largest_force_left_eV_per_angstrom": 0.091, "dopants": {"Ba": {"effective_coordination_number": 6.27, "oxygen_bond_angstrom": 2.756, "share_of_its_oxygens_on_Si": 0.17, "share_of_its_oxygens_on_Hf": 0.83}, "Lu": {"effective_coordination_number": 4.99, "oxygen_bond_angstrom": 2.179, "share_of_its_oxygens_on_Si": 0.46, "share_of_its_oxygens_on_Hf": 0.54}}, "Si_O_Si_bridges": 43, "oxygens_on_one_Si": 10, "O_O_bonds": 0}, "structure_from_the_learned_potentials": {"cell_angstrom": [10.5, 10.5, 30.0], "elements": "O O Si Si Si Si O Si O O O Si O O O O O O O O Si Si Si Si O O O O O O O Si O O O O O O Si O Si O O O Si Si Si Si O O Si Si Si O O O Si O O O O O O Si Si Si O O O O O O Hf O O O Hf O Hf O O Hf Hf O Hf O O O O Hf O Hf Hf O O O O O O O O O O O O O O O O Hf O O Hf Hf O Hf O O O O Hf Hf Hf O Hf Hf Hf Hf O O O O O O Hf O O O O Hf Hf O O Hf Lu O O O Ba O Ba O O O Lu O O Lu Lu Lu O O Lu", "tags": "0100001111100111010100100100001000100110110110111110111110110001001100001121112222212221222111221122212121111112122221121212122112112221121121211111111111111111111", "positions_angstrom": [[1.488, 1.186, 7.282], [2.822, 1.972, 12.919], [5.208, 3.607, 6.626], [2.001, 6.512, 8.847], [0.108, 1.765, 7.977], [2.524, 10.424, 7.056], [0.622, 3.898, 11.768], [6.043, 2.304, 13.706], [4.905, 2.319, 14.848], [3.623, 9.963, 12.594], [5.89, 3.611, 12.745], [10.142, 4.735, 8.277], [2.964, 9.984, 8.575], [8.044, 7.906, 10.794], [4.741, 9.344, 10.312], [9.992, 1.211, 12.376], [0.076, 7.246, 5.483], [5.978, 7.534, 15.298], [6.92, 10.474, 6.495], [1.595, 0.213, 11.272], [5.449, 0.636, 6.829], [6.545, 5.991, 6.768], [4.596, 3.694, 15.644], [3.738, 6.014, 6.491], [5.057, 3.62, 8.243], [6.65, 3.895, 10.27], [7.717, 6.801, 6.012], [5.443, 2.107, 6.15], [2.614, 6.814, 5.659], [1.752, 9.341, 6.125], [2.402, 6.884, 10.363], [5.653, 4.68, 9.306], [9.348, 0.839, 7.468], [1.266, 7.563, 7.851], [7.584, 10.429, 11.217], [9.539, 5.99, 7.456], [3.376, 6.123, 8.076], [6.047, 8.917, 12.663], [9.753, 4.456, 11.207], [9.103, 8.836, 6.598], [4.648, 8.961, 11.87], [0.137, 1.664, 9.615], [10.342, 3.314, 7.496], [7.939, 10.102, 13.999], [7.007, 4.28, 11.786], [9.23, 7.217, 6.412], [2.95, 0.782, 11.893], [6.988, 10.23, 12.707], [4.589, 5.39, 10.312], [9.332, 4.348, 9.629], [0.086, 0.684, 10.968], [4.172, 0.146, 9.454], [3.567, 6.189, 11.254], [8.513, 3.75, 12.058], [9.654, 6.038, 11.558], [8.632, 7.492, 13.439], [8.354, 6.887, 12.014], [7.96, 9.428, 8.692], [3.803, 1.255, 10.552], [9.912, 9.799, 10.418], [6.523, 4.466, 6.2], [3.907, 4.44, 6.063], [3.986, 0.092, 6.309], [8.37, 9.382, 10.251], [1.427, 7.761, 6.234], [8.323, 10.082, 7.266], [7.02, 5.879, 12.103], [3.181, 5.314, 12.537], [5.176, 6.732, 6.301], [1.083, 5.178, 8.887], [6.45, 5.825, 8.419], [5.37, 0.556, 8.448], [7.444, 1.528, 20.427], [1.705, 2.835, 20.437], [7.489, 4.278, 22.695], [3.937, 1.178, 19.174], [4.131, 9.823, 19.965], [9.654, 8.25, 16.953], [7.49, 8.058, 24.074], [0.494, 6.812, 22.492], [3.989, 4.283, 22.704], [5.74, 5.394, 22.978], [3.988, 8.061, 24.08], [7.016, 8.808, 17.382], [5.74, 0.15, 22.986], [0.49, 4.282, 22.704], [9.239, 1.512, 24.467], [5.803, 5.594, 20.891], [2.238, 1.517, 24.474], [3.989, 2.813, 24.098], [5.74, 1.514, 24.464], [0.813, 7.682, 20.384], [7.192, 7.088, 20.414], [0.718, 6.827, 18.652], [2.24, 9.21, 24.511], [2.239, 3.962, 24.517], [10.246, 4.44, 18.264], [4.046, 9.304, 18.009], [9.236, 3.958, 24.516], [0.492, 9.536, 22.694], [3.982, 1.564, 22.511], [8.8, 8.013, 19.536], [2.238, 6.767, 24.458], [3.851, 4.353, 19.683], [7.488, 1.56, 22.509], [5.492, 8.096, 20.188], [9.411, 5.641, 20.853], [0.47, 9.493, 19.464], [5.959, 0.977, 12.835], [5.071, 7.86, 17.119], [9.168, 0.254, 20.934], [3.977, 6.812, 22.494], [8.657, 9.578, 18.112], [0.491, 8.06, 24.079], [5.742, 9.206, 24.506], [2.24, 0.156, 22.992], [7.49, 9.532, 22.688], [2.37, 0.216, 20.929], [5.839, 0.206, 20.865], [3.988, 9.537, 22.694], [9.356, 2.267, 17.573], [0.489, 2.813, 24.099], [3.766, 2.531, 20.492], [9.241, 6.762, 24.446], [0.151, 4.185, 20.219], [9.239, 5.393, 22.978], [2.239, 5.4, 22.983], [0.519, 0.94, 20.274], [7.497, 2.42, 14.387], [5.742, 3.959, 24.517], [2.777, 8.12, 20.228], [5.978, 2.854, 20.223], [5.738, 6.765, 24.445], [0.491, 1.564, 22.512], [7.489, 2.811, 24.095], [1.979, 5.703, 20.829], [9.754, 2.966, 15.701], [9.238, 9.203, 24.504], [7.426, 5.953, 18.775], [9.276, 6.392, 17.995], [9.241, 0.15, 22.987], [4.489, 3.533, 17.213], [7.488, 6.806, 22.49], [3.968, 6.371, 20.306], [5.915, 4.311, 18.653], [5.758, 4.798, 15.269], [9.359, 0.402, 16.504], [9.337, 2.7, 20.186], [1.562, 9.453, 17.146], [7.623, 3.451, 17.447], [2.331, 5.024, 17.446], [7.963, 0.942, 18.587], [0.529, 1.467, 18.368], [8.681, 6.087, 16.136], [7.918, 4.23, 15.561], [4.228, 7.409, 12.138], [3.47, 7.275, 15.959], [8.018, 8.105, 15.291], [4.472, 6.358, 14.338], [2.021, 3.766, 13.236], [3.22, 4.394, 15.046], [4.632, 6.334, 18.335], [9.259, 1.259, 14.376]]}, "structure_after_r2SCAN": {"cell_angstrom": [10.5, 10.5, 30.0], "elements": "O O Si Si Si Si O Si O O O Si O O O O O O O O Si Si Si Si O O O O O O O Si O O O O O O Si O Si O O O Si Si Si Si O O Si Si Si O O O Si O O O O O O Si Si Si O O O O O O Hf O O O Hf O Hf O O Hf Hf O Hf O O O O Hf O Hf Hf O O O O O O O O O O O O O O O O Hf O O Hf Hf O Hf O O O O Hf Hf Hf O Hf Hf Hf Hf O O O O O O Hf O O O O Hf Hf O O Hf Lu O O O Ba O Ba O O O Lu O O Lu Lu Lu O O Lu", "tags": "0100001111100111010100100100001000100110110110111110111110110001001100001121112222212221222111221122212121111112122221121212122112112221121121211111111111111111111", "positions_angstrom": [[1.488, 1.186, 7.282], [2.773, 1.996, 12.939], [5.208, 3.607, 6.626], [2.001, 6.512, 8.847], [0.108, 1.765, 7.977], [2.524, 10.424, 7.056], [0.651, 3.945, 11.79], [6.039, 2.424, 13.737], [4.869, 2.523, 14.851], [3.636, 10.003, 12.598], [5.886, 3.638, 12.672], [10.142, 4.735, 8.277], [2.964, 9.984, 8.575], [8.042, 7.94, 10.759], [4.764, 9.363, 10.305], [10.017, 1.295, 12.301], [0.076, 7.246, 5.483], [6.111, 7.745, 15.24], [6.92, 10.474, 6.495], [1.61, 0.209, 11.266], [5.449, 0.636, 6.829], [6.545, 5.991, 6.768], [4.68, 3.966, 15.58], [3.738, 6.014, 6.491], [5.057, 3.62, 8.243], [6.686, 3.895, 10.235], [7.717, 6.801, 6.012], [5.443, 2.107, 6.15], [2.614, 6.814, 5.659], [1.752, 9.341, 6.125], [2.418, 6.917, 10.35], [5.653, 4.68, 9.306], [9.348, 0.839, 7.468], [1.266, 7.563, 7.851], [7.556, 10.494, 11.172], [9.539, 5.99, 7.456], [3.376, 6.123, 8.076], [6.072, 9.019, 12.676], [9.782, 4.48, 11.211], [9.103, 8.836, 6.598], [4.682, 9.02, 11.865], [0.168, 1.685, 9.604], [10.342, 3.314, 7.496], [8.049, 10.273, 13.918], [7.024, 4.299, 11.748], [9.23, 7.217, 6.412], [2.945, 0.821, 11.891], [7.016, 10.339, 12.686], [4.605, 5.396, 10.319], [9.345, 4.348, 9.64], [0.112, 0.704, 10.937], [4.172, 0.146, 9.454], [3.584, 6.222, 11.24], [8.532, 3.782, 12.075], [9.671, 6.067, 11.532], [8.627, 7.546, 13.376], [8.365, 6.919, 11.962], [7.96, 9.428, 8.692], [3.813, 1.267, 10.556], [9.908, 9.826, 10.415], [6.523, 4.466, 6.2], [3.907, 4.44, 6.063], [3.986, 0.092, 6.309], [8.364, 9.423, 10.243], [1.427, 7.761, 6.234], [8.323, 10.082, 7.266], [7.048, 5.899, 12.054], [3.168, 5.384, 12.525], [5.176, 6.732, 6.301], [1.083, 5.178, 8.887], [6.45, 5.825, 8.419], [5.37, 0.556, 8.448], [7.634, 2.054, 20.225], [1.895, 3.388, 20.242], [7.665, 4.87, 22.502], [4.107, 1.723, 18.993], [4.278, 10.367, 19.757], [9.778, 8.681, 16.755], [7.666, 8.651, 23.881], [0.67, 7.404, 22.3], [4.165, 4.876, 22.512], [5.916, 5.987, 22.786], [4.164, 8.654, 23.887], [7.152, 9.293, 17.206], [5.916, 0.743, 22.794], [0.666, 4.875, 22.512], [9.415, 2.105, 24.274], [5.987, 6.17, 20.71], [2.414, 2.11, 24.281], [4.165, 3.406, 23.905], [5.916, 2.107, 24.272], [0.951, 8.245, 20.166], [7.36, 7.666, 20.224], [0.878, 7.339, 18.473], [2.416, 9.802, 24.318], [2.415, 4.555, 24.325], [10.426, 4.921, 18.084], [4.151, 9.816, 17.82], [9.412, 4.55, 24.323], [0.668, 10.129, 22.502], [4.158, 2.157, 22.318], [8.999, 8.548, 19.382], [2.414, 7.36, 24.265], [4.045, 4.914, 19.54], [7.664, 2.152, 22.316], [5.656, 8.659, 19.981], [9.6, 6.196, 20.657], [0.626, 10.056, 19.204], [5.971, 1.055, 12.92], [5.199, 8.359, 16.961], [9.346, 0.8, 20.751], [4.153, 7.405, 22.301], [8.839, 10.056, 17.905], [0.667, 8.652, 23.886], [5.918, 9.798, 24.313], [2.416, 0.748, 22.799], [7.666, 10.125, 22.495], [2.527, 0.77, 20.738], [6.018, 0.763, 20.672], [4.164, 10.13, 22.502], [9.538, 2.785, 17.356], [0.665, 3.405, 23.906], [3.963, 3.081, 20.307], [9.417, 7.355, 24.253], [0.338, 4.716, 20.061], [9.415, 5.986, 22.785], [2.415, 5.992, 22.79], [0.694, 1.495, 20.058], [7.468, 2.606, 14.452], [5.918, 4.552, 24.324], [2.928, 8.674, 20.034], [6.179, 3.392, 20.036], [5.914, 7.358, 24.252], [0.667, 2.157, 22.319], [7.665, 3.403, 23.902], [2.147, 6.265, 20.647], [9.885, 3.387, 15.418], [9.414, 9.796, 24.311], [7.598, 6.502, 18.611], [9.446, 6.825, 17.835], [9.417, 0.742, 22.795], [4.682, 3.955, 17.156], [7.664, 7.399, 22.298], [4.134, 6.929, 20.139], [6.115, 4.862, 18.5], [5.837, 5.01, 15.058], [9.6, 0.847, 16.332], [9.527, 3.238, 20.037], [1.716, 9.997, 16.837], [7.816, 3.969, 17.255], [2.518, 5.516, 17.367], [8.198, 1.452, 18.39], [0.72, 2.064, 18.164], [8.844, 6.431, 16.009], [8.024, 4.638, 15.305], [4.282, 7.458, 12.096], [3.574, 7.7, 15.836], [8.136, 8.378, 15.189], [4.548, 6.633, 14.289], [2.027, 3.843, 13.302], [3.278, 4.653, 15.035], [4.813, 6.85, 18.17], [9.291, 1.554, 14.26]]}, "run_times": ["melt and quench of 2 cells with the learned potential PET-MAD, 64 runs (163 atoms): 1,997 to 6,034 s each on 4 vCPUs (AMD EPYC, Intel Xeon).", "r²SCAN relaxation, 128 runs (163 atoms): 150 to 2,032 s each on 16 vCPUs (AMD EPYC, Intel Xeon).", "HSE06 single point, 4 runs (163 atoms): 460 to 1,134 s each on 16 vCPUs (AMD EPYC, Intel Xeon)."]}